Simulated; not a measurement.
{"formula": "ScCuGe", "space_group": "P-62m", "property": "pair of antisites", "of": {"defect": "Cu and Ge on each other's sites", "charge": 0}, "method": {"name": "r²SCAN supercell, relaxed in a fixed cell", "program": "dft", "known_error": "It wasn't checked against measurement; in our tests larger cells changed it by up to 0.52 eV, and may change it by more where the two atoms aren't neighbours or leave their sites."}, "notes": ["Two nearby atoms of unlike elements, from among Cu, Ge and Sc, were exchanged in a supercell of 54 atoms that repeats every 10.2 Å, and all atoms were relaxed in the fixed cell.", "An element's sites are numbered in the order in which the structure lists them."], "values": {"energy_to_exchange_two_nearby_atoms_eV": 1.7}, "structure": {"cell": {"a": 6.498, "c": 3.962}, "sites": [["Sc", "3f", 0.4279, 0, 0], ["Cu", "3g", 0.7573, 0, 0.5], ["Ge", "1a", 0, 0, 0], ["Ge", "2d", "1/3", "2/3", 0.5]], "relaxed_in": "r²SCAN", "starting_structure": "a calculated one from the Materials Project"}, "ground_state": {"method": "r²SCAN", "program": "dft", "energy_above_hull_meV_per_atom": 0, "magnetic_order": "none"}, "notes_on_the_results": {"notes": ["The cheapest pair is Cu–Ge1 (2.53 Å), whose exchange takes 1.70 eV.", "The mean distance to the atoms that were nearest to each site goes from 2.59 to 2.61 Å with Ge on Cu's site (3 Cu and 3 Ge, which end at 2.37 to 2.69 Å) and from 2.61 to 2.55 Å with Cu on Ge1's site (3 Sc, 1 Ge and 5 Cu, which end at 2.37 to 2.70 Å).", "A learned potential (PET-OMat) gave DFT its first guesses, and found no other low minimum by pushing the atoms around this pair, leaving aside any in which it goes back. Also relaxed: Cu–Ge2 (2.51 Å), 0.70 eV higher. That comparison is only on the relaxation's coarser k-points. Further pairs were relaxed only with that potential, which puts Cu–Sc (2.92 Å), Cu–Sc (3.12 Å), Ge1–Sc (2.78 Å) and Ge2–Sc (2.77 Å) higher, though it can misrank them."]}, "run_times": {"this_property": ["The learned potential PET-OMat, relaxations of a supercell with an antisite pair (54 atoms, 6 defect positions): 25 s on 16 vCPUs (AMD EPYC).", "r²SCAN relaxation in a fixed cell, 3 runs (54 atoms, 3×3×3 k-mesh, 4 steps): 36 to 97 s each on 16 vCPUs, summing to 2.8 min.", "r²SCAN single point, 6 runs: from 57 s (9 atoms, 1,050 k-points) to 5.7 min (54 atoms, 175 k-points) on 16 vCPUs, summing to 17 min.", "r²SCAN single point (9 atoms, 162 k-points): 9 s on 4 vCPUs (Intel Xeon).", "Together these used 5.4 vCPU-hours.", "Its runs, timed or not, include those on the perfect crystal."]}}